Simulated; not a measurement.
{"formula": "Cs2S2O8", "space_group": "P2_1/c", "property": "band gap", "method": {"name": "HSE06, without phonons or spin–orbit coupling, but for the values that name the coupling", "program": "dft"}, "notes": ["Coordinates of k are in the reciprocal axes of the conventional cell."], "caution": "The crystal's structure or ground state is in some doubt; see the notes after the results.", "values": {"band_gap_eV": 6.27, "gap_type": "direct", "valence_top_at": "zone-boundary point k = (0.5, 0, 0)", "conduction_bottom_at": "zone-boundary point k = (0.5, 0, 0)", "least_direct_gap_eV": 6.27, "band_gap_with_spin_orbit_eV": 6.27}, "structure": {"cell": {"a": 6.466, "b": 8.428, "c": 9.923, "beta": 125.42}, "sites": [["Cs", "4e", 0.0871, 0.1232, 0.354], ["S", "4e", 0.4256, 0.6353, 0.6343], ["O", "4e", 0.2536, 0.5766, 0.6707], ["O", "4e", 0.3097, 0.1448, 0.7264], ["O", "4e", 0.3374, 0.7286, 0.025], ["O", "4e", 0.4117, 0.0184, 0.0231]], "relaxed_in": "r²SCAN", "starting_structure": "a calculated one from the Materials Project"}, "ground_state": {"method": "r²SCAN", "program": "dft", "energy_above_hull_meV_per_atom": 66, "band_gap_eV": 4.58, "magnetic_order": "none"}, "notes_on_the_results": {"notes": ["Spin–orbit coupling doesn't change the gap in r²SCAN on this structure, and so is taken not to change HSE06's.", "The remaining notes are on the crystal's structure and ground state.", "Learned potentials relaxed some other structures of this formula and put them higher, and DFT didn't calculate them, so one may still be lower."], "on_the_method": {"known_error": "In our tests on 19 crystals other than halides to which it gave over 6 eV, HSE06 missed the measured gap, mostly an edge of absorption, by 0.65 eV on average, and was usually too narrow."}}, "run_times": {"this_property": ["HSE06 single point with band energies (24 atoms, 16 k-points, bands at 5 k-points): 33 s on 16 vCPUs (AMD EPYC).", "r²SCAN+SOC single point with band energies (24 atoms, 24 k-points, with a search for the band edges over many further k-points): 23 s on 16 vCPUs (AMD EPYC).", "Together these used 15 vCPU-minutes.", "Of these, the runs added for a study of the band edges with spin–orbit coupling (methods run: r²SCAN+SOC) used 6.1 vCPU-minutes.", "A calculation may also rest on runs that weren't added for it."]}}